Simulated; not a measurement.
{"formula": "C18H16Cl2N2O2", "space_group": "P-1", "property": "Bader charges", "method": {"name": "r²SCAN+rVV10, with Bader's analysis of the density", "program": "our DFT code", "known_error": "In our tests on over 100 crystals, our DFT code's and VASP's mean charges of an element differed by 0.01 e in the median, and by about 0.3 e at most, in perchlorates, where our DFT code's match a calculation with all the electrons."}, "notes": ["Sites are numbered by element in the order of the structure's list, and are given only where an element's atoms differ by 0.05 e or more.", "A Bader charge is not an oxidation state: in a salt it's usually smaller, and in an alloy it also counts how the atoms share the space.", "Our own script averages the atoms' charges, and gives any maximum of the density on a bond between two like atoms of a non-metal or metalloid to those atoms.", "The remaining notes are on the crystal's structure and ground state.", "In a crystal of molecules, the gap in r²SCAN+rVV10 was typically 35 to 45% narrower than by G₀W₀ in our tests."], "values": {"mean_charges_e": {"C": 0.17, "H": 0.17, "O": -1.27, "N": -1.34, "Cl": -0.26}, "charges_of_unlike_sites_e": {"C1": 0.03, "C2": 0.0, "C3": -0.03, "C4": 1.54, "C5": 1.53, "C6": -0.01, "C7": -0.02, "C8": 0.0, "C9": 0.03, "C10": -0.01, "C11": -0.01, "C12": 0.02, "C13": 0.02, "C14": -0.05, "C15": -0.05, "C16": 0.01, "C17": 0.02, "C18": 0.0, "H1": 0.07, "H2": 0.07, "H3": 0.06, "H4": 0.06, "H5": 0.07, "H6": 0.5, "H7": 0.03, "H8": 0.51, "H9": 0.05, "H10": 0.02, "H11": 0.09, "H12": 0.47, "H13": 0.04, "H14": 0.48, "H15": 0.07, "H16": 0.09}, "mean_basin_volumes_Å3": {"C": 9.3, "H": 5.3, "O": 17.0, "N": 17.8, "Cl": 30.4}}, "structure": {"cell": {"a": 5.179, "b": 8.611, "c": 17.731, "alpha": 91.66, "beta": 89.84, "gamma": 92.64}, "sites": [["C", "2i", -0.0069, 0.0059, 0.4388], ["C", "2i", -0.0023, 0.2257, 0.2337], ["C", "2i", 0.0293, 0.8747, 0.829], ["C", "2i", 0.0337, 0.2657, 0.9734], ["C", "2i", 0.0695, 0.7331, 0.4946], ["C", "2i", 0.0926, 0.0957, 0.9672], ["C", "2i", 0.1077, 0.1992, 0.6627], ["C", "2i", 0.1371, 0.9043, 0.4951], ["C", "2i", 0.1423, 0.0183, 0.0457], ["C", "2i", 0.1587, 0.1232, 0.1147], ["C", "2i", 0.1749, 0.0649, 0.6228], ["C", "2i", 0.2157, 0.3246, 0.2403], ["C", "2i", 0.2531, 0.2576, 0.7236], ["C", "2i", 0.3754, 0.2256, 0.1226], ["C", "2i", 0.3918, 0.9889, 0.6461], ["C", "2i", 0.4049, 0.3266, 0.1846], ["C", "2i", 0.4679, 0.1794, 0.7452], ["C", "2i", 0.461, 0.9552, 0.2927], ["H", "2i", 0.0618, 0.7402, 0.353], ["H", "2i", 0.1485, 0.7746, 0.7226], ["H", "2i", 0.1379, 0.0849, 0.4133], ["H", "2i", 0.1996, 0.9524, 0.8322], ["H", "2i", 0.1981, 0.3618, 0.754], ["H", "2i", 0.2124, 0.4824, 0.9754], ["H", "2i", 0.2537, 0.0804, 0.9283], ["H", "2i", 0.2293, 0.5204, 0.491], ["H", "2i", 0.319, 0.954, 0.0408], ["H", "2i", 0.3461, 0.925, 0.4919], ["H", "2i", 0.2945, 0.0153, 0.2743], ["H", "2i", 0.4122, 0.3294, 0.9533], ["H", "2i", 0.4451, 0.8819, 0.6172], ["H", "2i", 0.4512, 0.6811, 0.4862], ["H", "2i", 0.4257, 0.5956, 0.81], ["H", "2i", 0.4743, 0.7736, 0.9202], ["O", "2i", 0.1599, 0.3144, 0.4994], ["O", "2i", 0.186, 0.6921, 0.0095], ["N", "2i", 0.2323, 0.3669, 0.9626], ["N", "2i", 0.2656, 0.6384, 0.4882], ["Cl", "2i", 0.2572, 0.4423, 0.3211], ["Cl", "2i", 0.35, 0.7502, 0.1778]], "relaxed_in": "r²SCAN+rVV10", "starting_structure": "a measured one from the Crystallography Open Database"}, "ground_state": {"method": "r²SCAN+rVV10", "program": "our DFT code", "energy_above_hull_meV_per_atom": 241, "magnetic_order": "none"}, "notes_on_the_results": {"notes": ["The basins leave out 3% of the cell, where the density is under 0.001 electrons per bohr³.", "The remaining notes are on the crystal's structure and ground state.", "Its volume ends 6% smaller than in the measured structure from which it began. The calculation leaves out thermal and zero-point expansion."]}, "run_times": {"this_property": ["Our DFT code, r²SCAN+rVV10 single point with Bader charges (80 atoms, 56 k-points): 39 s on 16 vCPUs (AMD EPYC)."]}}